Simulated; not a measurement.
{"formula": "LiCoO2", "space_group": "R-3m", "property": "the band gap as a Kohn–Sham gap plus an explicit derivative discontinuity", "method": {"name": "the GLLB-SC potential, starting from the crystal as relaxed in r²SCAN+U (U = 2.3 eV on Co)", "program": "GPAW 26.7.0", "run_in": "GLLB-SC", "in_general": "Kuisma and colleagues' potential (2010) models exact exchange, and jumps when an electron is added. It runs self-consistently on the ground state's structure, in any antiferromagnetic order, without spin–orbit coupling. Against measured gaps (Tran and Blaha's list, 2017), at measured cells, ours err by 0.35 eV without bias for 29 common s–p semiconductors. They average 0.8 eV too high for 19 wide-gap insulators, and 0.9 too low for four copper(I) compounds. GPAW gives the levels and the discontinuity, and our own scripts find the band edges. Any check in JDFTx uses pseudopotentials from an atomic solver of our own, since it can't read GPAW's files."}, "values": {"band_gap_in_GLLB-SC_in_eV": 2.58, "excess_of_the_least_direct_gap_over_the_band_gap_in_GLLB-SC_in_eV": 0.03}, "structure": {"cell": {"a": 2.807, "c": 14.002}, "sites": [["Li", "3a", 0, 0, 0], ["Co", "3b", 0, 0, 0.5], ["O", "6c", 0, 0, 0.2398]], "relaxed_in": "r²SCAN+U (U = 2.3 eV on Co)", "starting_structure": "a measured one from the Crystallography Open Database"}, "notes_on_the_results": {"notes": ["Band gap in GLLB-SC, by GPAW, on the structure that r²SCAN+U gave: 2.58 eV, indirect, from a point near k = (0.19, 0.01, 1.22) to a point near k = (0.26, 0, 1.12). At their nearest, the two edges' k-points lie 0.17 Å⁻¹ apart. The least direct gap is 2.61 eV, at a point near k = (0.24, 0, 1.13). Here k is in the reciprocal axes of the conventional cell.", "The Kohn–Sham levels lie 1.99 eV apart, and the derivative discontinuity raises the empty ones by 0.59 eV.", "Band gap in r²SCAN+U itself, by our DFT code in the ground state: 2.86 eV, indirect, from a point near k = (0.16, 0.01, 1.37) to a point near k = (0.27, 0, 1.14)."]}, "run_times": {"this_calculation": ["GPAW, GLLB-SC ground state and band-edge search (4 atoms, 256 k-points): 36 s on 16 vCPUs (Intel Xeon)."]}}